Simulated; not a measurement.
{"title": "Selective deposition: a molecule's loss from a full layer of SiMe₃(NMe₂) [(dimethylamino)trimethylsilane] on bare Mo(110), by heat", "notation": "A star marks what is bound to the surface. Where an atom or a bond is called the face's, it may be the layer's.", "scope": "Only a few sorts of loss were searched, and “the by-product” is whatever leaves the layer. The molecule's going back as it came isn't among them. What a scission leaves on the metal wasn't followed further.", "series": [{"series": "Selective deposition: a molecule's loss from a layer of SiMe₃(NMe₂) [(dimethylamino)trimethylsilane] on each surface, by heat", "what_changes": "the surface"}, {"series": "Selective deposition: a molecule's loss from a layer of each inhibitor on bare Mo(110), by heat", "what_changes": "the inhibitor"}], "method": {"slab": "The slab was cut from the bulk crystal, with 4 atomic layers. The lowest 2 are held at the bulk's places. Its pattern was then repeated in a wider cell. It carries a layer of SiC₅H₁₄N from SiMe₃(NMe₂), held by C–Mo and N–Mo bonds (SiMe₃(NMe₂) → SiC₅H₁₄N* + ½ H₂), with 3 in the cell, or 2.0 per nm². Learned potentials proposed that packing, and it's full by our own criterion. For each sort of loss up to three molecules were tried, from the half that the potential finds better held (or the nearest pairs, for a disulfide), and the easiest is given. A weaker one may go sooner, and the last ones later. For this record DFT relaxed all but the 44 held atoms of the slab's 151 (Mo₈₈Si₃C₁₅H₄₂N₃), in a periodic cell of 12.96 by 13.34 Å at 117° (1.54 nm²) that is 27.5 Å high.", "dft": "Plane-wave PAW DFT, with a cutoff of 510 eV (around which the plane waves fade out), a 2×2 mesh of k-points shifted from Γ by 0.5 and 0.5 of a step, Gaussian smearing of 0.2 eV and a dipole correction. Structures were converged on r²SCAN+rVV10's own forces, to 0.03 eV/Å unless a doubt says otherwise, by our optimiser, in which a learned potential only chooses the next point. Each energy is then a single point with a search for lower electronic states, magnetic ones included. The values in optB88-vdW, rev-vdW-DF2 and RPBE are such single points on r²SCAN+rVV10's structures, and not those methods' own minima or saddles. RPBE has no dispersion term, so can put a state that dispersion binds, as it does a large adsorbed molecule, far too high.", "search_for_reactions": "The sorts of reaction were chosen by rule, from the molecule's groups and the face's sites. Each was searched with the potential PET-MAD (PET-MAD-S 1.6, learned from r²SCAN without spin), with D3(BJ) added, from many conformers at a few sites of each kind, by climbing from half-made bonds and by driving them. DFT followed the likeliest paths of the likeliest sorts, going by their tops and by how firmly their products are held. A product is its own path's, and a lower one may lie at another site. A saddle has a negative curvature in DFT, and was followed down on both sides. No barrier was searched for between the layer and a path's own start. A lower path, or another reaction altogether, may exist.", "warnings": "The optimiser's points go through the program's interface for dynamics, which can warn of a trajectory's energy whenever the search jumps to an unrelated structure. A real change of electronic state at a given structure shows against its single point, and is then listed as a doubt.", "states": "All of these are r²SCAN+rVV10's, unless a key names another method. An atom's number is its place in the cell, and a bonded neighbour is any atom within about 1.3 times the sum of the covalent radii, which at a saddle can be a mere contact. Energies count from the surface before the step, with any arriving gas far away. An imaginary wavenumber is from DFT's curvature along a direction that the optimiser's model gave, so its size is a lower limit. The dipole is the whole cell's, and is positive where its positive end is on top. Lists of vibrations hold the other atoms still, and so can give a smaller imaginary one. Positions are those of the molecule and the atoms that hold it, with the vacuum along +z."}, "known_errors": ["This method's transition states missed our check against measurements: r²SCAN+rVV10 put 18 of 19, mostly of small molecules on silicon and metals, lower against the gas than experiments do, and was off by 0.38 eV on average (76% of their mean size, or 3.7 decades in a rate at 250 °C), and rev-vdW-DF2 by 0.30 eV (59%). A second check judged r²SCAN+rVV10's mean errors by pass marks that we fixed beforehand. Its measurements are mostly of small molecules, and its desorptions mostly of weakly bound ones, near 200 K. The 55 free-energy barriers to desorption from metals were 22% off, mostly too high, which passes, but is no better than guessing one value for all (rev-vdW-DF2 was 30% off, mostly too low, and misses). Without Au and Ag r²SCAN+rVV10's error is 32%, which would miss. The 31 on bare oxides and graphite were 18% off, which passes (rev-vdW-DF2 was 29% off, and misses). The 20 prefactors of desorption were 1.5 decades off, mostly too high, which only just passes, but is no better than guessing one value for all. The 16 free-energy barriers to a first reaction on metals were 26% off, mostly too low, which misses (rev-vdW-DF2 was 26% off, mostly too low, and misses). The 14 free-energy barriers to a layer's decomposition on metals were 51% off, mostly too high, which misses, and is no better than guessing one value for all (rev-vdW-DF2 was 50% off, and misses). The worst was four times too high, in a perfect layer that left its fragments no free site, and 3 more layers gave no value. The 10 chances that a precursor reacts at a collision were 4.2 decades off, too high in 8, which misses, and is no better than guessing one value for all (rev-vdW-DF2 was 4.0 decades off, too high in 8, and misses). About half of those references are our estimates from the dose that saturates a face, whereas the calculation is for its best site. The 12 chances that H₂ or CH₄ reacts at a collision with a metal were 1.6 decades off, too high in 12, which passes (rev-vdW-DF2 was 1.0 decades off, too high in 10, and passes). The 43 full layers' densities were 27% off, which misses. On metals the outcome was right for 42 of 43 molecules that react on heating, and 18 of 27 that leave whole, which misses. Another 5 of its slowest cases hadn't ended. No rate was checked for a precursor of Mo, Ru or Hf, on a native oxide, or for any precursor on a layer.", "Outside the rates, energies are electronic ones, extrapolated to no smearing, with no zero-point, thermal or entropy terms and no spin–orbit coupling. They hold for this slab and coverage, and the slab's size wasn't varied for this case.", "The layer is one small, perfect patch, and its neighbours' rearranging adds noise to every energy. A molecule beside a gap, a step or an earlier loss may go much sooner. One that has made further bonds to the face or to its neighbours, which this layer leaves out, may go much later.", "These are calculated steps on ideal slabs, and no forecast of whether or where a film grows, even where the methods agree. A rule that we built on such steps called 22 of 50 published cases of selective deposition rightly (44%), where always saying “no selectivity” gets 25."], "doubts": ["Only the scission of one of each molecule's Si–C bonds was searched. Its other bonds may part far sooner.", "Some of these results are doubtful; see the notes after them."], "reactions": [{"sort": "Si–C scission", "equation": "C₅H₁₄NSi* → CH₂* + C₄H₁₂NSi*", "reacting_bonds": {"where_the_path's_search_began": "with the Si brought to a Mo atom bonded to ten Mo and one N, for the second molecule that was tried", "bonds_to_break": ["Si110–C111"], "pairs_that_the_search_drew_together": ["Si110–Mo81"], "bonds_free_to_break_or_stay": ["N123–Mo81"]}, "outcome": "One saddle was found on the path.", "values": [{"quantity": "energy of the highest saddle, from the surface before it", "eV": {"r²SCAN+rVV10": 0.28, "optB88-vdW": 0.36, "rev-vdW-DF2": 0.26, "RPBE": 0.44}, "agreement": "The slab's 3 methods with dispersion agree on the sign, and span 0.10 eV, or 36% of r²SCAN+rVV10's value. RPBE, without dispersion, has the same sign as r²SCAN+rVV10."}, {"quantity": "reaction energy with all the products on the surface, from the surface before it", "eV": {"r²SCAN+rVV10": -0.34, "optB88-vdW": -0.13, "rev-vdW-DF2": -0.27, "RPBE": -0.03}, "agreement": "The slab's 3 methods with dispersion agree on the sign, and span 0.21 eV, or 62% of r²SCAN+rVV10's value."}], "states": [{"state": "the path's start", "is": "a minimum", "energy_eV": 0.0, "lengths_Å": {"Si110–C111": 1.86, "Si110–Mo81": 3.5, "N123–Mo81": 2.43}}, {"state": "the saddle", "is": "a saddle", "energy_eV": 0.28, "lengths_Å": {"Si110–C111": 2.1, "Si110–Mo81": 3.18, "N123–Mo81": 2.34}, "imaginary_wavenumber_per_cm": 153, "bonded_neighbours_Å": {"Mo81": "N123 2.34, 10 Mo at 2.72 to 3.17", "Si110": "N123 1.85, C114 1.90, C118 1.91, C111 2.10, Mo85 2.74", "C111": "H112 1.11, H113 1.14, Si110 2.10, Mo85 2.17, Mo80 2.33, Mo74 2.42", "N123": "C122 1.48, C124 1.48, Si110 1.85, Mo81 2.34"}, "bader_charges_e": {"Mo81": 0.22, "Si110": 2.48, "C111": -1.08, "N123": -1.44}, "work_function_eV": 2.94, "dipole_e_Å": 1.64, "other_bonds_since_the_reactants": "Mo85–Si110 formed"}, {"state": "the path's end", "is": "a minimum", "energy_eV": -0.34, "lengths_Å": {"Si110–C111": 3.55, "Si110–Mo81": 2.81, "N123–Mo81": 2.31}, "bonded_neighbours_Å": {"Mo81": "N123 2.31, 10 Mo at 2.66 to 3.17", "Si110": "N123 1.85, C118 1.90, C114 1.91, Mo86 2.66, Mo85 2.68", "C111": "H112 1.09, H113 1.17, Mo74 2.11, Mo80 2.19, Mo70 2.46", "N123": "C124 1.46, C122 1.47, Si110 1.85, Mo81 2.31"}, "bader_charges_e": {"Mo81": 0.24, "Si110": 1.81, "C111": -0.91, "N123": -1.45}, "work_function_eV": 2.87, "dipole_e_Å": 1.7, "other_bonds_since_the_reactants": "Mo70–C111, Mo74–C111, Mo85–Si110 and Mo86–Si110 formed"}], "vibrations_at_its_top": {"method": "r²SCAN+rVV10, harmonic, with imaginary wavenumbers written as negative", "moving_atoms": "C3H8MoSi", "zero_point_energy_less_the_reactants_eV": -0.04, "wavenumbers_per_cm": [3090, 3079, 3063, 3005, 2991, 2887, 2884, 2563, 1457, 1450, 1432, 1381, 1372, 1265, 1249, 863, 849, 769, 751, 725, 696, 641, 619, 574, 509, 411, 339, 316, 308, 271, 237, 211, 195, 185, 173, 164, 148, 85, -154]}, "positions_Å": {"the saddle": "Mo74 0.81 5.39 12.62; Mo80 3.08 3.31 12.58; Mo81 2.66 0.55 12.72; Mo85 0.36 2.66 12.64; Si110 1.08 1.84 15.16; C111 1.45 3.68 14.21; H112 1.04 4.47 14.87; H113 2.54 3.65 14.56; C114 -0.35 0.68 15.67; C118 1.25 2.68 16.87; C122 3.81 1.37 15.66; N123 2.59 0.79 15.05; C124 2.41 -0.53 15.69", "the path's end": "Mo70 3.43 5.96 12.62; Mo74 0.74 5.43 12.58; Mo80 3.07 3.18 12.62; Mo81 2.73 0.55 12.72; Mo85 0.42 2.71 12.70; Mo86 -0.04 0.03 12.69; Si110 1.01 1.21 14.84; C111 2.00 4.50 13.99; H112 1.55 4.59 14.98; H113 3.15 4.47 14.24; C114 -0.24 -0.13 15.41; C118 0.89 2.37 16.33; C122 3.69 1.19 15.72; N123 2.66 0.41 15.02; C124 2.72 -0.96 15.54"}}], "rates": {"about": "Rates are by transition-state theory, from each named method's energies on r²SCAN+rVV10's structures, with a value for each temperature. The spread is the range of the methods' logarithms. rev-vdW-DF2 and optB88-vdW are close kin, so their agreement shows little. Gases are ideal, with their translation, rigid rotation, symmetry number and spin. Calculated vibrations are r²SCAN+rVV10's harmonic ones, of the whole molecule and of the surface's light atoms that it engages. A small imaginary one counts as real, and any under 50 cm⁻¹ is raised to that. Estimated vibrations come from a rule of ours, which turns a gas's rigid motions into soft vibrations and is fitted to calculated ones, so their prefactors are only typical ones. On 919 calculated states, most of them outside that fit, it misses the free energy's thermal part by 12% on average (about 13-fold in a rate at 280 °C), and by far more with bulky ligands, so it's shifted to match a like calculated state where there is one. “At once” marks a constant over kT/h, about 10¹³ s⁻¹, where this theory fails and no spread is given. A reaction's rate is how fast an unreacted site is converted for good, if that were its only reaction. A product can fall back until its by-product leaves, or until a further step uses it up, which is assumed to take a second. Only the time that a site spends unreacted is counted, so a rate can exceed that step's. Tunnelling, other conformers and a weakly bound molecule's free gliding are left out, so the spread isn't the whole error. These are single steps on an ideal face, and not rates of growth.", "celsius": [150, 250, 350, 450], "reactions": [{"equation": "C₅H₁₄NSi* → CH₂* + C₄H₁₂NSi*", "note": "By r²SCAN+rVV10 at 150 °C its product mostly falls back, so its rate rests on the assumed further step, and would be higher if that is quicker, as when its parts move apart on the metal or one of them desorbs.", "vibrations": "calculated and estimated", "over_its_transition_state": {"log10_prefactor_per_second_at_250_C": 12.5, "arrhenius_activation_energy_eV_at_250_C": {"r²SCAN+rVV10": 0.26, "rev-vdW-DF2": 0.23, "optB88-vdW": 0.33}, "log10_rate_constant_per_second": {"r²SCAN+rVV10": [9.5, 10.1, 10.5, 10.7], "rev-vdW-DF2": [9.8, 10.3, 10.7, 10.9], "optB88-vdW": [8.6, 9.4, 9.9, 10.2], "spread": [1.2, 0.9, 0.8, 0.7]}}, "log10_reverse_rate_constant_per_second": {"r²SCAN+rVV10": [5.6, 7.1, 8.1, 8.9], "rev-vdW-DF2": [6.7, 8.0, 8.9, 9.5], "optB88-vdW": [7.2, 8.4, 9.2, 9.8], "spread": [1.6, 1.3, 1.1, 0.9]}, "log10_rate_of_first_reaching_its_product_per_site_per_second": {"r²SCAN+rVV10": [9.5, 10.1, 10.5, 10.7], "rev-vdW-DF2": [9.8, 10.3, 10.7, 10.9], "optB88-vdW": [8.6, 9.4, 9.9, 10.2], "spread": [1.2, 0.9, 0.8, 0.7]}, "log10_rate_per_site_per_second": {"r²SCAN+rVV10": [3.9, 3.0, 2.4, 1.9], "rev-vdW-DF2": [3.1, 2.3, 1.8, 1.4], "optB88-vdW": [1.4, 1.0, 0.7, 0.4], "spread": [2.5, 2.0, 1.7, 1.5]}}]}, "notes_on_the_results": {"doubts": ["In C₅H₁₄NSi* → CH₂* + C₄H₁₂NSi* nothing was followed to the gas. Its products lie where the path ended, which may be far above their lowest places. So the molecule may decompose nearly as fast as it crosses that top."]}, "run_times": ["r²SCAN+rVV10 relaxation, with the learned potential PET-MAD choosing the steps, 2 runs (151 atoms): 319 to 509 s each on 16 vCPUs (AMD EPYC, Intel Xeon).", "r²SCAN+rVV10 single point, with a search for lower electronic states, 5 runs (151 atoms): 961 to 3,921 s each on 16 vCPUs (AMD EPYC, Intel Xeon).", "search for the step's paths with the learned potential PET-MAD and D3(BJ) (151 atoms): 2,186 s on 32 vCPUs (Intel Xeon).", "r²SCAN+rVV10 search for saddles and their ends in the DFT code, with the learned potential PET-MAD choosing the steps (151 atoms): 10,657 s on 16 vCPUs (Intel Xeon).", "rev-vdW-DF2 single point, with a search for lower electronic states (151 atoms): 604 s on 16 vCPUs (Intel Xeon).", "optB88-vdW single point, with a search for lower electronic states (151 atoms): 426 s on 16 vCPUs (AMD EPYC).", "RPBE single point, with a search for lower electronic states (151 atoms): 631 s on 16 vCPUs (AMD EPYC).", "rev-vdW-DF2 single points on 2 structures in the DFT code, with a search for lower electronic states (151 atoms): 1,495 s on 16 vCPUs (Intel Xeon).", "optB88-vdW single points on 2 structures in the DFT code, with a search for lower electronic states (151 atoms): 3,481 s on 16 vCPUs (Intel Xeon).", "RPBE single points on 2 structures in the DFT code, with a search for lower electronic states (151 atoms): 3,480 s on 16 vCPUs (Intel Xeon).", "r²SCAN+rVV10 force constants by finite differences in the DFT code, 2 runs (151 atoms): 3,431 to 7,635 s each on 16 vCPUs (AMD EPYC, Intel Xeon)."]}